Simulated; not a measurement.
{"formula": "ThTe2I2", "space_group": "C2/m", "property": "surface energy and band edges", "of": {"face": "(1 1 -2)", "termination": "TeI, with Th at 1.48 Å beneath it as cut"}, "method": {"name": "r²SCAN+rVV10 on a slab, with HSE06 for the band edges that are marked so", "program": "dft", "known_error": "In our tests on ten faces, ionisation energies were on average 0.4 eV off in HSE06 and 0.8 in r²SCAN, and up to 1.1 and 1.7 too low (MgO), and seven faces' affinities 0.3 and 0.4 eV off on average, and up to 0.9 and 1.2; the surface energy is untested."}, "notes": ["Layers, chains or molecules can stay where the learned potential left them, with forces under the limit, so the outer atoms' moves are unsure.", "The cut isn't flat, but goes round some atoms.", "The cut breaks 1.8 Th–I (3.22 Å) bonds per nm², for the two new faces together.", "The slab is bare and stoichiometric. A learned potential (PET-OMat) chose its cut and starting positions, from which r²SCAN+rVV10 relaxed it, with its middle held. A reconstruction may have been missed.", "The values leave out spin–orbit coupling."], "caution": "The crystal's structure or ground state is in some doubt; see the notes after the results.", "structure": {"cell": {"a": 7.664, "b": 14.415, "c": 7.757, "beta": 110.69}, "sites": [["Th", "4g", 0, 0.1422, 0], ["Te", "4i", 0.1324, 0, 0.3424], ["Te", "4i", 0.3439, 0, 0.1215], ["I", "8j", 0.2294, 0.2081, 0.745]], "relaxed_in": "r²SCAN+rVV10", "starting_structure": "a measured one from the Crystallography Open Database", "slab": {"atoms": 60, "thickness_A": 22.2, "surface_cell": {"a": 8.16, "b": 13.46, "gamma": 99.6}}}, "values": {"surface_energy_J_per_m2": 0.23, "ionisation_energy_eV": 5.49, "electron_affinity_eV": 4.49, "ionisation_energy_hse06_eV": 5.71, "electron_affinity_hse06_eV": 4.28, "gap_at_face_eV": 0.99, "tensile_surface_stress_averaged_over_directions_N_per_m": 0.1, "outer_atoms_move_out_from_slab_middle_A": {"I": -0.03, "Te": -0.03}}, "ground_state": {"method": "r²SCAN+rVV10", "program": "dft", "energy_above_hull_meV_per_atom": 0, "magnetic_order": "none"}, "notes_on_the_results": {"notes": ["The remaining notes are on the crystal's structure and ground state.", "At its size, the gap in r²SCAN+rVV10 is typically 20 to 40% too narrow, by our tests, and can be under half the real one."]}, "run_times": {"this_property": ["The learned potential PET-OMat, first guess at the structure, which DFT may not use (10 atoms): 15 s on 4 vCPUs (AMD EPYC).", "The learned potential PET-OMat, screening and relaxations of candidate slabs, 3 runs (at most 128 atoms): from 81 s (1 face) to 3.8 min (14 faces) on 16 vCPUs (AMD EPYC), summing to 6.9 min.", "r²SCAN+rVV10 relaxation in a fixed cell, 6 runs (cell with vacuum): from 1.8 min (30 atoms, 9 k-points, 2 steps) to 13 min (60 atoms, 4 k-points, 6 steps) on 16 vCPUs, summing to 33 min.", "r²SCAN+rVV10 single point, 5 runs: from 17 s (10 atoms, 36 k-points) to 1.9 min (20 atoms, 9 k-points, cell with vacuum) on 4 vCPUs (AMD EPYC), summing to 4.2 min.", "r²SCAN+rVV10 single point, 7 runs (cell with vacuum): from 28 s (30 atoms, 4 k-points) to 3.6 min (60 atoms, 6 k-points) on 16 vCPUs, summing to 13 min.", "r²SCAN+rVV10 single point with band energies, 3 runs (cell with vacuum): from 91 s (30 atoms, 9 k-points, bands at 13 k-points) to 7.2 min (60 atoms, 6 k-points, bands at 17 k-points) on 16 vCPUs (AMD EPYC), summing to 12 min.", "r²SCAN+rVV10 single point with band energies, 2 runs (10 atoms, bands at 1 k-point): 15 s (3×3×3 k-mesh) and 17 s (36 k-points) on 4 vCPUs (AMD EPYC).", "HSE06 single point with band energies (10 atoms, 36 k-points, bands at 2 k-points): 97 s on 16 vCPUs (AMD EPYC).", "HSE06 single point, 2 runs (4 k-points, cell with vacuum): 4.0 min (20 atoms) and 32 min (30 atoms) on 16 vCPUs.", "HSE06 single point (40 atoms, 2 k-points, cell with vacuum): 34 min on 32 vCPUs (AMD EPYC).", "Together these used 45 vCPU-hours.", "These runs were for 3 cuts of its faces together."]}}